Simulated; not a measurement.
{"formula": "La2WO6", "space_group": "C2/c", "property": "band gap", "method": {"name": "HSE06, without phonons or spin–orbit coupling, but for the values that name the coupling", "program": "dft"}, "notes": ["The change that spin–orbit coupling makes to the gap is from HSE06 made self-consistent with it.", "Coordinates of k are in the reciprocal axes of the conventional cell."], "structure": {"cell": {"a": 16.93, "b": 11.622, "c": 5.643, "beta": 107.56}, "sites": [["La", "4e", 0, 0.1116, 0.25], ["La", "4e", 0, 0.6307, 0.25], ["La", "8f", 0.1751, 0.1153, 0.888], ["W", "8f", 0.152, 0.3527, 0.4398], ["O", "8f", 0.0782, 0.2421, 0.5826], ["O", "8f", 0.0817, 0.462, 0.481], ["O", "8f", 0.0931, 0.0134, 0.0773], ["O", "8f", 0.106, 0.2792, 0.143], ["O", "8f", 0.2279, 0.4437, 0.3622], ["O", "8f", 0.2288, 0.2973, 0.7225]], "relaxed_in": "r²SCAN", "starting_structure": "a calculated one from the Materials Project"}, "values": {"band_gap_eV": 4.4, "gap_type": "indirect", "valence_top_at": "Γ", "conduction_bottom_at": "zone-boundary point k = (0.5, 0.5, −0.5)", "least_direct_gap_eV": 4.48, "least_direct_gap_at": "zone-boundary point k = (1, 0, 0)", "band_gap_with_spin_orbit_eV": 4.38, "least_direct_gap_with_spin_orbit_eV": 4.45}, "ground_state": {"method": "r²SCAN", "program": "dft", "energy_above_hull_meV_per_atom": 0, "band_gap_eV": 3.4, "band_gap_with_spin_orbit_eV": 3.37, "magnetic_order": "none"}, "notes_on_the_results": {"on_the_method": {"known_error": "In our tests on 35 oxides of early transition metals to which it gave over 4 eV, HSE06's gap was always wider than the measured one, mostly an edge of absorption, by 1.0 eV on average."}}, "run_times": {"this_property": ["HSE06 single point with band energies, 2 runs (36 atoms): 37 s (12 k-points, bands at 5 k-points) and 37 s (9 k-points, bands at 2 k-points) on 16 vCPUs (Intel Xeon).", "HSE06+SOC single point with band energies (36 atoms, 9 k-points, bands at 2 k-points): 3.4 min on 32 vCPUs (Intel Xeon).", "Together these used 2.1 vCPU-hours."]}}